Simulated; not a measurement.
{"formula": "Mn2FeAuN", "space_group": "P4/mmm", "property": "orbital make-up of the electronic states", "method": {"name": "r²SCAN, with Löwdin's projections of the states", "program": "our DFT code", "known_error": "In our tests on 61 crystals, our DFT code and VASP agreed within 0.05 eV on a centre and 1 point on a share nine times in ten, but another choice of orbitals often changes a share by 10 to 60% of itself, and typically moves a centre by 0.1 eV, or by 0.3 for an early metal's d and 0.7 for a metal's p."}, "notes": ["Our DFT code projects the states on free atoms' orbitals, made orthogonal by Löwdin's method, and our own script averages over energy, so counts and shares are approximate.", "A shell's centre is the mean energy of the middle 80% of its filled states, over all its element's atoms, and its marks are the means around their 10% and 90% points. Its count includes its share of the bonds, so a formally empty shell has one too.", "What a shell has below the lowest energy that is counted, as in the 2s bands of N, O and F, is left out, so its count can be short.", "Energies are from the Fermi level, and states are counted down to −12 eV. A shell may have gaps between its marks, so its centre is a mean and needn't be a level. Weight in a distant band can pull a mark far out, and the centre too.", "Densities of states are of both spins, and are converged to about 5%, except beside narrow peaks and in dips. Those at the Fermi level are averaged over about 0.1 eV, so beside a steep edge they take in its tail.", "The rest of the states lies in shells that aren't named, such as most elements' outer s, or in no orbital, as between the atoms. Most metals' empty p shells aren't projected on, so their neighbours' counts and shares take in part of that weight.", "These states are calculated without spin–orbit coupling, which would split Au 5d.", "The remaining notes are on the crystal's structure and ground state.", "r²SCAN can give a metal moments that are too large, or that the real one lacks, and can choose the wrong order.", "r²SCAN's large moments on Mn made several metals' volumes over 5% too large in our tests.", "r²SCAN puts the magnetic metals Cr, Fe and Co too low in energy beside many of their compounds, so this crystal's energy above the hull may be too high."], "values": {"filled_shells": {"Mn 3d": {"electrons_per_atom": 5.5, "centre_eV": -2.91, "lower_mark_eV": -5.8, "upper_mark_eV": -1.0}, "Fe 3d": {"electrons_per_atom": 6.6, "centre_eV": -2.53, "lower_mark_eV": -5.8, "upper_mark_eV": -0.4}, "Au 5d": {"electrons_per_atom": 9.7, "centre_eV": -5.08, "lower_mark_eV": -6.0, "upper_mark_eV": -3.2}, "N 2p": {"electrons_per_atom": 4.4, "centre_eV": -6.06, "lower_mark_eV": -7.9, "upper_mark_eV": -2.6}}, "states_at_the_fermi_level_per_eV_per_atom": 0.32, "mean_states_per_eV_per_atom_in_ranges_from_the_fermi_level": {"−1.5 to 0 eV": 0.67, "−0.3 to 0 eV": 0.5, "0 to 0.3 eV": 0.29, "0 to 1.5 eV": 0.53}, "shares_at_the_fermi_level_percent": {"Fe 3d": 43, "Mn 3d": 30, "N 2p": 7, "Au 5d": 4, "the rest": 16}, "states_at_the_fermi_level_per_eV_per_atom_of_its_element": {"Mn 3d": 0.24, "Fe 3d": 0.68, "Au 5d": 0.06, "N 2p": 0.12}}, "structure": {"cell": {"a": 4.058, "c": 3.793}, "sites": [["Mn", "2e", 0, 0.5, 0.5], ["Fe", "1a", 0, 0, 0], ["Au", "1c", 0.5, 0.5, 0], ["N", "1b", 0, 0, 0.5]], "relaxed_in": "r²SCAN", "starting_structure": "a calculated one from the Alexandria database"}, "ground_state": {"method": "r²SCAN", "program": "our DFT code", "energy_above_hull_meV_per_atom": 27, "magnetic_order": "ferromagnetic"}, "notes_on_the_results": {"notes": ["Within 1.5 eV of the Fermi level the density of states, per eV and atom and averaged over about 0.1 eV, is highest (0.99) at +1.45 eV. Within 1.5 eV of the Fermi level it is lowest (0.29) at +0.55 eV."]}, "run_times": {"this_property": ["Our DFT code, r²SCAN single point with density of states (5 atoms, 9×9×9 k-mesh, 4,352-point k-mesh for the density of states, spin-polarised): 18 s on 16 vCPUs (AMD EPYC)."]}}